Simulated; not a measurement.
{"formula": "Ba4PtTi2O10", "space_group": "Cmce", "property": "point defect", "of": {"defect": "Pt on Ba's site", "site": ["Ba", "8f", 0, 0.2346, 0.1049]}, "method": {"name": "HSE06 supercell at one k-point, with the atoms held where r²SCAN left them after a search in PBEsol, and corrected for its size", "program": "VASP 6.6.1, with our DFT code for the band gap and the permittivities, and pydefect 0.10.1 for the correction"}, "notes": ["Where Pt has a partly filled d or f shell, its levels are less sure, since its structures and spins come from semilocal functionals, and a hybrid too can misplace such a shell.", "Each charge's spin was chosen at a k-point that splits degenerate levels, and in PBEsol unless another came close there, so a higher one may be the true one. Only the nearest neighbours are listed, so longer bonds may be left out.", "In such a compound of Pt and Ti, HSE06's gap may be too wide as well as too narrow, and the levels' depths err with it.", "The remaining notes are on the crystal's structure and ground state.", "In our tests on compounds of Rh, Ir, Pd, Pt or Au with oxygen or a halogen, the gap in r²SCAN was typically 30 to 50% narrower than HSE06's, which may itself be too wide.", "With spin–orbit coupling a gap in r²SCAN is usually too narrow, so it needn't be nearer the real one than the gap without."], "caution": "Some of these results are doubtful; see the notes after them.", "values": {"host_band_gap_eV": 3.71, "stable_charges": [1, 0, -2], "transition_levels": [{"charges": "+1/0", "above_valence_band_eV": 0.9, "below_conduction_band_eV": 2.8}, {"charges": "0/-2", "above_valence_band_eV": 2.25, "below_conduction_band_eV": 1.45}]}, "structure": {"cell": {"a": 5.786, "b": 13.403, "c": 13.134}, "sites": [["Ba", "8f", 0, 0.0306, 0.3593], ["Ba", "8f", 0, 0.2346, 0.1049], ["Pt", "4a", 0, 0, 0], ["Ti", "8f", 0, 0.1368, 0.8444], ["O", "8e", 0.25, 0.3767, 0.25], ["O", "8f", 0, 0.0352, 0.151], ["O", "8f", 0, 0.2302, 0.351], ["O", "16g", 0.2251, 0.1095, 0.9615]], "relaxed_in": "r²SCAN", "starting_structure": "a calculated one from the Materials Project"}, "ground_state": {"method": "r²SCAN", "program": "our DFT code", "energy_above_hull_meV_per_atom": 0, "magnetic_order": "none"}, "notes_on_the_results": {"notes": ["Charges from +4 to −2 were calculated, in a supercell of 102 atoms whose images lie 11.0 Å apart. There, at one mean-value k-point, away from Γ, VASP relaxed 29 defect structures with PBEsol, and then, with r²SCAN, the best at each charge that the defect held. A relaxation stops, often at its first step in the second functional, once it is predicted to gain under 4 meV more in the first or 8 meV in the second, and that gain is counted. One that runs out of steps may have up to 50 meV left. The size correction (after Kumagai and Oba) uses a static permittivity of 17 to 35 by axis. Of two sites it is on the one that is lowest at a charge of +2, by 0.66 eV in PBEsol. Its other charges were started only there, and on another site its levels may differ.", "VASP then ran HSE06 on five of the defect's structures and on the perfect cell, with the atoms held. Those are the states that were stable in r²SCAN or might become so, with any other spin that lay lowest in PBEsol but that neither of the two could hold, and the hybrid hasn't tested any other charge. The valence-band top is the perfect cell's highest level, moved by r²SCAN's step from its k-point to the true top, and the gap of 3.7 eV is HSE06's by our DFT code. These values leave out spin–orbit coupling, which narrows the ground state's gap by 0.11 eV.", "As the Fermi level rises through the gap, the defect's charge goes from +1 to 0, then −2. (+1/0) lies 0.90 eV above the valence-band top and 2.80 eV below the conduction-band bottom. (0/−2) lies 2.25 eV above the valence-band top and 1.45 eV below the conduction-band bottom. It takes more than one electron at once (negative U), and there the charge −1 lies 0.35 eV higher.", "Counting from the valence-band top, the study from r²SCAN's energies, in the same gap, has (+2/+1) at 0.47 eV; (+1/0) at 1.10 eV; (0/−2) at 2.19 eV.", "At a charge of +1, with one unpaired electron and 59% of the atoms' spin on one Pt, it has 4 O at 1.99 to 2.07 Å, where Ba had 10 O at 2.74 to 3.23 Å (of which 6 O are now 3.34 to 4.05 Å away), and lies 1.5 Å off the site. At a charge of 0, it has 4 O at 2.07 to 2.12 Å, where Ba had 10 O at 2.74 to 3.23 Å (of which 6 O are now 3.38 to 4.10 Å away), and lies 1.6 Å off the site. At a charge of −2, it has 2 O at 2.02 to 2.08 Å, where Ba had 10 O at 2.74 to 3.23 Å (of which 8 O are now 3.33 to 4.28 Å away), and lies 1.8 Å off the site.", "At a charge of +2, HSE06 leaves a force of 1.3 eV/Å, net of any in the perfect cell, on an atom of a localised state that misses being stable by 0.31 eV, so that state might gain up to some tenths of an eV by relaxing.", "The remaining notes are on the crystal's structure and ground state.", "The ground state's band edges weren't searched for again with spin–orbit coupling, so its gap with that may be too wide."], "on_the_method": {"known_error": "This sort of defect wasn't checked systematically, but donors' levels deeper than 0.1 eV were 0.3 eV from measured ones on average, and anion vacancies' 0.5 eV."}}, "run_times": {"this_property": ["Our DFT code, HSE06 single point with band energies (34 atoms, 24 k-points, bands at 1 k-point): 3.3 min on 32 vCPUs (AMD EPYC).", "Our DFT code, r²SCAN single point with band energies (34 atoms, 75 k-points, bands at 4 k-points): 15 s on 16 vCPUs (AMD EPYC).", "Our DFT code, r²SCAN DFPT Γ-point phonons, permittivity and Born charges with their ground state (34 atoms, 30 k-points, further k-points of its own for the field's response): 3.3 min on 16 vCPUs (AMD EPYC).", "pydefect, finite-size charge corrections, 34 runs: 2 to 3 s each on 4 vCPUs, summing to 93 s.", "Its runs, timed or not, include those on the perfect crystal, and the semilocal search for the defect's structures."]}}